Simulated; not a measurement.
{"formula": "Ba3Sc2S6", "space_group": "I4/mmm", "property": "phonon spectrum", "method": {"name": "harmonic phonons by finite displacements in r²SCAN+rVV10", "program": "The DFT code for the forces and phonopy 4.13 for the interpolation, with our own scripts for the force constants and sums", "known_error": "In our tests of r²SCAN on insulators without moments, the highest optical frequency at Γ, without any longitudinal shift, was typically 1.3% from the measured one (91 crystals) and the entropy at 298 K 1.2% (62), with nine in ten within about 6 and 4%, but one soft polar mode was 30% too low."}, "notes": ["The force constants are from frozen waves at 4 distinct wavevectors, on a superlattice that is at least 9 Å across.", "The LO–TO splitting is from Born charges and ε∞ found by perturbation theory with r²SCAN.", "The optical frequencies at Γ are without the shift of the longitudinal modes.", "On a superlattice under 10 Å across the displacements may be off by 5% or more, since it has few of the long waves on which they rest.", "The sums over the modes are given whether or not the crystal survives to each temperature, and leave out anharmonicity and thermal expansion.", "An instability between the calculated wavevectors could be missed, as could a weak one to a uniform strain.", "The Debye temperature is that of a Debye spectrum with the same mean frequency, and can lie far from the usual one, which rests on the sound waves.", "The dispersion's lines are in the reciprocal axes of the conventional cell, and run from Γ up to the wave that doubles the primitive cell. A point with * is interpolated, which is least sure for the lowest branches, and can make a real mode imaginary. At ζ = 0 the longitudinal modes have their shift for that direction. On a superlattice under 10 Å across, a low mode with * can be off by half or more, as one was in our test of HfVGe.", "Wavevectors q are in the reciprocal axes of the conventional cell.", "The remaining notes are on the crystal's structure and ground state.", "The gap in r²SCAN+rVV10 is typically 20 to 30% too narrow, by our tests."], "caution": "The crystal's structure or ground state is in some doubt; see the notes after the results.", "structure": {"cell": {"a": 4.927, "c": 24.814}, "sites": [["Ba", "2a", 0, 0, 0], ["Ba", "4e", 0, 0, 0.1758], ["Sc", "4e", 0, 0, 0.3971], ["S", "4e", 0, 0, 0.301], ["S", "8g", 0, 0.5, 0.0826]], "relaxed_in": "r²SCAN+rVV10", "starting_structure": "a calculated one from the Alexandria database"}, "values": {"has_imaginary_modes": false, "highest_frequency_cm-1": 426, "optical_frequencies_at_gamma_cm-1": [45, 45, 68, 68, 87, 87, 90, 90, 101, 113, 127, 130, 131, 135, 135, 135, 135, 154, 188, 188, 190, 190, 229, 235, 335, 335, 337, 337, 390, 413], "highest_longitudinal_frequency_at_gamma_cm-1": 426, "frequencies_at_zone_boundary_cm-1": {"q = (0, 0, 1)": [25, 25, 34, 34, 60, 69, 69, 69, 82, 82, 98, 98, 106, 127, 129, 129, 139, 139, 154, 155, 158, 188, 188, 190, 190, 237, 242, 335, 335, 337, 337, 413, 426], "q = (1/2, 1/2, 0)": [53, 53, 61, 61, 74, 75, 78, 83, 84, 90, 95, 101, 112, 112, 123, 158, 163, 166, 167, 170, 172, 248, 258, 258, 261, 289, 289, 297, 297, 379, 379, 385, 388], "q = (1/2, 0, 1/2)": [61, 61, 61, 69, 75, 75, 78, 80, 95, 95, 96, 107, 108, 120, 135, 150, 151, 172, 187, 194, 198, 201, 203, 203, 207, 287, 305, 329, 332, 351, 354, 386, 389]}, "dispersion_cm-1": {"(ζ, 0, 0)": {"ζ = 0": [0, 0, 0, 45, 45, 68, 72, 87, 90, 90, 101, 101, 113, 127, 130, 131, 135, 135, 135, 135, 154, 188, 190, 190, 229, 232, 235, 335, 335, 337, 390, 408, 413], "ζ = 1/2*": [61, 61, 64, 65, 74, 75, 79, 82, 95, 96, 96, 105, 109, 120, 136, 150, 151, 172, 187, 194, 199, 201, 202, 203, 207, 287, 305, 329, 332, 351, 354, 386, 389], "ζ = 1": [25, 25, 34, 34, 60, 69, 69, 69, 82, 82, 98, 98, 106, 127, 129, 129, 139, 139, 154, 155, 158, 188, 188, 190, 190, 237, 242, 335, 335, 337, 337, 413, 426]}, "(ζ, ζ, 0)": {"ζ = 0": [0, 0, 0, 45, 45, 68, 72, 87, 90, 90, 101, 101, 113, 127, 130, 131, 135, 135, 135, 135, 154, 188, 190, 190, 229, 232, 235, 335, 335, 337, 390, 408, 413], "ζ = 1/4*": [50, 57, 62, 64, 69, 70, 79, 87, 88, 91, 94, 104, 114, 132, 148, 151, 154, 154, 166, 191, 195, 210, 215, 216, 220, 243, 261, 312, 313, 371, 387, 389, 406], "ζ = 1/2": [53, 53, 61, 61, 74, 75, 78, 83, 84, 90, 95, 101, 112, 112, 123, 158, 163, 166, 167, 170, 172, 248, 258, 258, 261, 289, 289, 297, 297, 379, 379, 385, 388]}, "(0, 0, ζ)": {"ζ = 0": [0, 0, 0, 45, 45, 68, 68, 87, 87, 90, 90, 101, 115, 127, 131, 135, 135, 135, 135, 154, 166, 188, 188, 190, 190, 235, 244, 335, 335, 337, 337, 413, 426], "ζ = 1/2*": [15, 15, 33, 41, 41, 69, 69, 84, 84, 91, 95, 95, 107, 127, 131, 131, 138, 138, 143, 154, 163, 188, 188, 190, 190, 236, 243, 335, 335, 337, 337, 413, 426], "ζ = 1": [25, 25, 34, 34, 60, 69, 69, 69, 82, 82, 98, 98, 106, 127, 129, 129, 139, 139, 154, 155, 158, 188, 188, 190, 190, 237, 242, 335, 335, 337, 337, 413, 426]}}, "density_of_states": {"bin_width_cm-1": 25, "percent_of_modes": [0, 2, 16, 15, 7, 8, 10, 8, 6, 5, 2, 3, 3, 2, 3, 7, 2, 0]}, "mean_frequency_cm-1": 177, "mean_frequency_by_element_cm-1": {"Ba": 81, "Sc": 242, "S": 203}, "debye_temperature_of_the_mean_frequency_K": 339, "widest_gap_cm-1": 0, "zero_point_energy_meV_per_atom": 32.9, "vibrational_free_energy_meV_per_atom": {"50 K": 32, "100 K": 28, "200 K": 7, "298 K": -24, "600 K": -161, "1000 K": -401}, "vibrational_entropy_J_per_K_mol_atoms": {"50 K": 4.6, "100 K": 12.8, "200 K": 25.7, "298 K": 34.6, "600 K": 51.3, "1000 K": 63.9}, "isochoric_heat_capacity_J_per_K_mol_atoms": {"50 K": 8.3, "100 K": 15.5, "200 K": 21.3, "298 K": 23.1, "600 K": 24.4, "1000 K": 24.8}, "isochoric_specific_heat_at_298_K_J_per_g_K": 0.366, "mean_on_site_force_constant_N_per_m": {"Ba": 62, "Sc": 180, "S": 97}, "rms_displacement_along_one_axis_at_298_K_Å": {"Ba": 0.107, "Sc": 0.087, "S": 0.117}, "rms_displacement_along_one_axis_at_0_K_Å": {"Ba": 0.041, "Sc": 0.045, "S": 0.059}, "rms_displacement_by_axis_at_298_K_Å": {"Ba": {"c": 0.097, "perpendicular to c": 0.111}, "Sc": {"c": 0.096, "perpendicular to c": 0.082}, "S": {"c": 0.118, "perpendicular to c": 0.116}}}, "ground_state": {"method": "r²SCAN+rVV10", "program": "dft", "energy_above_hull_meV_per_atom": 55, "magnetic_order": "none"}, "notes_on_the_results": {"notes": ["The zone's boundary is listed only where a wave doubles the cell. The softest mode there has 64% of its kinetic energy on Ba, 24% on S and 12% on Sc, and moves the atoms mostly perpendicular to c. Ba moves furthest.", "The spectrum has no gap wider than 6 cm⁻¹.", "The remaining notes are on the crystal's structure and ground state.", "The crystal lies 55 meV per atom above another structure of this formula, one from our own calculations in space group R-3c."]}, "run_times": {"this_property": ["r²SCAN+rVV10 single point (11 atoms, 200 k-points): 19 s on 4 vCPUs (AMD EPYC).", "r²SCAN+rVV10 single point, 33 runs: from 16 s (11 atoms, 200 k-points) to 41 s (22 atoms, 100 k-points) on 16 vCPUs (AMD EPYC), summing to 16 min.", "r²SCAN DFPT permittivity and Born charges with their ground state (11 atoms, 100 k-points, further k-points of its own for the field's response): 26 s on 16 vCPUs (AMD EPYC).", "phonopy, phonon spectrum and thermal properties from given force constants (11 atoms): 3 s on 4 vCPUs (AMD EPYC).", "phonopy, phonon density of states from given force constants (11 atoms): 2 s on 4 vCPUs (AMD EPYC).", "phonopy, phonon dispersion from given force constants (11 atoms): 1 s on 4 vCPUs (AMD EPYC).", "Together these used 4.4 vCPU-hours."]}}